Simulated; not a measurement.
{"material": "Fm-3m TiC(100) on Cmcm YSi(001)", "family": "joints between two conductors", "design": {"substrate": "YSi", "film": "TiC", "fit": 1}, "method": "One abrupt interface between two stoichiometric slabs in vacuum, at 0 K, with the film strained to the substrate. Indices are on the axes of each space group's standard setting. Each crystal was relaxed beforehand in r²SCAN+rVV10 in VASP. The learned potential PET-MAD ranked its faces and endings, and with D3 chose the arrangement, and but for magnetic metals and some other magnets set the film's thinning and inner displacements and each slab's far face, which DFT holds as they are. r²SCAN+rVV10 in our DFT code (PAW, 480 eV, dipole correction) relaxed up to 6 Å on each side of the interface, and the same atoms of each slab alone, for up to three pairs of endings. The values are those of the pair with the highest work of separation less the cost of its two cuts, which is the potential's less what the bare slabs gain in DFT.", "check_against_measurements": {"summary": "The works were compared with published values for 30 pairs. The 6 pairs of solid elements, whose values rest on estimated surface energies, were 0.27 J/m² off (root mean square), but the 24 of a metal on a carbide, nitride or boride, mostly measured as liquid drops and then raised by 28% (the median by which the solid metals' calculated surface energies exceed their liquids' measured surface tensions), were 1.3 J/m² too high on average, and their differences hardly beat predicting none (1.15 against 1.26 J/m²). The work functions of 41 faces, nearly all of elements, were 0.31 eV off, and 0.11 eV too low on average. Works between other compounds, and the distance, are unchecked. About a fifth of the library was added after this comparison: most of its magnets, ordered alloys and semimetals, every crystal of over 24 atoms, and those with Pr, Nd or a noble gas.", "properties": {"work of separation": {"bar": "missed, with an error in a change of 1.18 J/m², against a bar of 0.45 and 1.44 for predicting no change", "least_change_taken_as_resolved": "1.45 J/m²"}, "contact potential": {"bar": "missed, with an error in a change of 0.41 eV, against a bar of 0.30 and 0.82 for predicting no change", "least_change_taken_as_resolved": "0.45 eV"}}}, "warnings": ["Nothing tests how far the two crystals would react in time, or whether this interface could be grown. Other faces, endings or oxygen contents can give very different values."], "caution": "Some of these results are doubtful; see the notes after them.", "substrate": {"formula": "YSi", "space_group": "Cmcm", "lattice_lengths_A": [4.276, 10.526, 3.837], "face": "(001)", "cells_in_the_ending": 1, "outer_planes_before_relaxing": "YSi, YSi at 1.9 Å", "on_the_relaxed_bare_face": "each element's outermost atom lies at a depth of 0.0 Å for Si and 0.0 Å for Y", "bare_work_function_eV": 3.21}, "film": {"formula": "TiC", "space_group": "Fm-3m", "lattice_lengths_A": [4.326, 4.326, 4.326], "face": "(100)", "cells_in_the_ending": 1, "outer_planes_before_relaxing": "TiC, TiC at 2.2 Å", "on_the_relaxed_bare_face": "each element's outermost atom lies at a depth of 0.0 Å for C and 0.1 Å for Ti", "note": "The lattice lengths are the unstrained crystal's, and the bare levels the strained film's.", "bare_work_function_eV": 4.62}, "fit": "7 cells of TiC(100) on 3 of YSi(001), with [001] along [100], in 67.5 Å² and 120 atoms; the film is strained by +4.3% and −1.1% in the plane and −0.5% along its normal", "values": {"work_of_separation_J_per_m2": 2.06, "shortest_distance_across_A": 1.86, "contact_potential_eV": 1.4}, "standard_errors": {}, "definitions": {"work_of_separation_J_per_m2": "The energy to part the interface into two relaxed slabs, with the film still strained.", "shortest_distance_across_A": "The shortest distance between an atom of the substrate and one of the film.", "contact_potential_eV": "The film's work function less the substrate's, on the bare faces that join."}, "search": ["the learned potential PET-MAD, with D3's dispersion, relaxed 32 placings, and has a work of separation of 2.41 J/m² for this one", "YSi ends, before relaxing and in one cell of its face, in YSi, YSi at 1.9 Å", "TiC ends, before relaxing and in one cell of its face, in TiC, TiC at 2.2 Å"], "other_endings": [], "bonding": "shortest distance across 1.86 Å (C–Si, the film's atom first); contacts within 1.17 times their covalent radii and 0.7 Å of both atoms' shortest: C–Si 4.4 per nm² at 1.86–1.92 Å, C–Y 4.4 per nm² at 2.31–2.44 Å, Ti–Y 1.5 per nm² at 3.11 Å", "structure": {"cell_A": [[4.276, 0.0, 0.0], [-2.138, 15.788, 0.0], [0.0, 0.0, 36.0]], "symbols": "Y Si Y Si Y Si Y Si Y Si Y Si Y Si Y Si Y Si Y Si Y Si Y Si Y Si Y Si Y Si Y Si Y Si Y Si Ti C Ti C Ti C Ti C Ti C Ti C Ti C Ti C Ti C Ti C Ti C Ti C Ti C Ti C Ti C Ti C Ti C Ti C Ti C Ti C Ti C Ti C Ti C Ti C Ti C Ti C Ti C Ti C Ti C Ti C Ti C Ti C Ti C Ti C Ti C Ti C Ti C Ti C Ti C Ti C Ti C Ti C", "substrate_atoms": 36, "positions_from_the_learned_potential_A": [[2.14, 14.38, 6.53], [2.13, 11.16, 6.5], [0.0, 12.01, 8.42], [0.0, 15.0, 8.43], [2.14, 14.3, 10.36], [2.14, 11.29, 10.37], [0.0, 12.02, 12.42], [0.0, 15.0, 12.47], [2.14, 14.35, 14.69], [2.14, 11.24, 14.31], [-0.0, 11.37, 16.36], [0.0, 15.31, 16.81], [2.14, 3.86, 6.53], [2.13, 0.63, 6.5], [0.0, 1.49, 8.42], [0.0, 4.47, 8.43], [2.14, 3.77, 10.36], [2.14, 0.77, 10.37], [0.0, 1.46, 12.36], [-0.0, 4.41, 12.17], [2.14, 3.95, 14.16], [2.14, 0.88, 14.26], [0.0, 1.77, 16.25], [2.14, 4.04, 16.98], [-0.0, 9.12, 6.53], [-0.0, 5.89, 6.5], [2.14, 6.75, 8.42], [2.14, 9.74, 8.43], [-0.0, 9.03, 10.36], [-0.0, 6.03, 10.37], [2.14, 6.79, 12.14], [2.14, 9.76, 12.34], [-0.0, 8.9, 14.22], [-0.0, 6.0, 13.82], [0.01, 6.2, 16.48], [2.15, 8.67, 16.84], [0.01, 1.76, 29.4], [2.15, 1.76, 29.5], [2.14, 1.76, 27.33], [0.01, 1.76, 27.34], [0.01, 1.76, 25.19], [2.15, 1.76, 25.2], [2.15, 1.75, 23.05], [0.01, 1.75, 23.04], [0.01, 1.72, 20.9], [2.14, 1.73, 20.87], [2.14, 1.74, 18.83], [0.01, 1.75, 18.67], [0.01, 6.27, 29.4], [2.15, 6.27, 29.5], [2.14, 6.27, 27.33], [0.01, 6.27, 27.34], [0.01, 6.27, 25.19], [2.15, 6.27, 25.2], [2.15, 6.27, 23.06], [0.01, 6.27, 23.05], [0.01, 6.28, 20.94], [2.14, 6.28, 20.91], [2.15, 6.27, 18.9], [0.01, 6.27, 18.77], [2.15, 4.01, 29.4], [0.01, 4.01, 29.5], [0.01, 4.01, 27.33], [2.14, 4.01, 27.34], [2.15, 4.01, 25.19], [0.01, 4.01, 25.2], [0.01, 4.01, 23.06], [2.14, 4.01, 23.06], [2.14, 3.99, 20.93], [0.01, 4.0, 20.91], [0.01, 3.99, 18.88], [2.15, 4.0, 18.84], [0.01, 10.78, 29.4], [2.15, 10.78, 29.5], [2.14, 10.78, 27.33], [0.01, 10.78, 27.34], [0.01, 10.78, 25.19], [2.15, 10.78, 25.2], [2.15, 10.77, 23.06], [0.01, 10.78, 23.05], [0.01, 10.79, 20.93], [2.14, 10.79, 20.89], [2.14, 10.83, 18.87], [0.01, 10.81, 18.71], [2.15, 8.52, 29.4], [0.01, 8.52, 29.5], [0.01, 8.52, 27.33], [2.14, 8.52, 27.34], [2.15, 8.52, 25.19], [0.01, 8.52, 25.2], [0.01, 8.53, 23.05], [2.15, 8.53, 23.04], [2.14, 8.55, 20.89], [0.01, 8.54, 20.87], [0.01, 8.58, 18.81], [2.15, 8.54, 18.73], [0.01, 15.29, 29.4], [2.15, 15.29, 29.5], [2.14, 15.29, 27.33], [0.01, 15.29, 27.34], [0.01, 15.29, 25.19], [2.15, 15.29, 25.2], [2.15, 15.3, 23.04], [0.01, 15.29, 23.04], [0.01, 15.29, 20.88], [2.14, 15.28, 20.85], [2.14, 15.23, 18.74], [0.01, 15.25, 18.73], [2.15, 13.03, 29.4], [0.01, 13.03, 29.5], [0.01, 13.04, 27.33], [2.14, 13.03, 27.34], [2.15, 13.04, 25.19], [0.01, 13.03, 25.2], [0.01, 13.04, 23.06], [2.14, 13.04, 23.03], [2.14, 13.05, 20.94], [0.01, 13.04, 20.9], [0.0, 13.05, 18.89], [2.14, 13.0, 18.64]], "relaxed_positions_A": [[2.14, 14.38, 6.53], [2.13, 11.16, 6.5], [0.0, 12.01, 8.42], [0.0, 15.0, 8.43], [2.14, 14.3, 10.36], [2.14, 11.29, 10.37], [0.0, 12.0, 12.41], [0.0, 14.97, 12.5], [2.14, 14.33, 14.74], [2.14, 11.21, 14.29], [0.01, 11.25, 16.39], [0.0, 15.28, 16.87], [2.14, 3.86, 6.53], [2.13, 0.63, 6.5], [0.0, 1.49, 8.42], [0.0, 4.47, 8.43], [2.14, 3.77, 10.36], [2.14, 0.77, 10.37], [0.0, 1.42, 12.36], [0.0, 4.37, 12.17], [2.14, 3.92, 14.17], [2.14, 0.87, 14.28], [0.0, 1.78, 16.28], [2.14, 4.06, 17.03], [-0.0, 9.12, 6.53], [-0.0, 5.89, 6.5], [2.14, 6.75, 8.42], [2.14, 9.74, 8.43], [-0.0, 9.03, 10.36], [-0.0, 6.03, 10.37], [2.14, 6.76, 12.19], [2.14, 9.72, 12.33], [-0.0, 8.9, 14.22], [0.0, 5.93, 13.88], [0.0, 6.25, 16.5], [2.14, 8.74, 16.9], [0.0, 1.76, 29.46], [2.14, 1.76, 29.55], [2.14, 1.76, 27.38], [0.0, 1.76, 27.39], [0.0, 1.76, 25.25], [2.14, 1.76, 25.25], [2.14, 1.74, 23.1], [0.0, 1.75, 23.08], [0.0, 1.72, 20.97], [2.14, 1.73, 20.92], [2.14, 1.74, 18.87], [0.0, 1.76, 18.72], [0.0, 6.27, 29.46], [2.14, 6.27, 29.55], [2.14, 6.27, 27.38], [0.0, 6.27, 27.39], [0.0, 6.27, 25.25], [2.14, 6.27, 25.25], [2.14, 6.27, 23.12], [0.0, 6.27, 23.1], [0.0, 6.28, 21.01], [2.14, 6.28, 20.96], [2.14, 6.28, 18.95], [0.0, 6.28, 18.82], [2.14, 4.01, 29.46], [0.0, 4.01, 29.55], [0.0, 4.01, 27.38], [2.14, 4.01, 27.39], [2.14, 4.01, 25.25], [0.0, 4.01, 25.25], [0.0, 4.0, 23.11], [2.14, 4.01, 23.11], [2.14, 4.0, 20.98], [0.0, 4.0, 20.96], [0.0, 3.99, 18.92], [2.14, 4.0, 18.89], [0.0, 10.78, 29.46], [2.14, 10.78, 29.55], [2.14, 10.78, 27.38], [0.0, 10.78, 27.39], [0.0, 10.78, 25.25], [2.14, 10.78, 25.25], [2.14, 10.78, 23.11], [0.0, 10.78, 23.1], [0.0, 10.8, 20.99], [2.14, 10.79, 20.94], [2.14, 10.82, 18.9], [0.0, 10.82, 18.76], [2.14, 8.52, 29.46], [0.0, 8.52, 29.55], [0.0, 8.52, 27.38], [2.14, 8.52, 27.39], [2.14, 8.52, 25.25], [0.0, 8.52, 25.25], [0.0, 8.53, 23.1], [2.14, 8.53, 23.1], [2.14, 8.55, 20.96], [0.0, 8.55, 20.93], [0.0, 8.58, 18.87], [2.14, 8.54, 18.81], [0.0, 15.29, 29.46], [2.14, 15.29, 29.55], [2.14, 15.29, 27.38], [0.0, 15.29, 27.39], [0.0, 15.29, 25.25], [2.14, 15.29, 25.25], [2.14, 15.29, 23.1], [0.0, 15.29, 23.1], [0.0, 15.29, 20.94], [2.14, 15.29, 20.91], [2.14, 15.24, 18.81], [0.0, 15.23, 18.79], [2.14, 13.03, 29.46], [0.0, 13.03, 29.55], [0.0, 13.04, 27.38], [2.14, 13.03, 27.39], [2.14, 13.04, 25.25], [0.0, 13.03, 25.25], [0.0, 13.05, 23.11], [2.14, 13.04, 23.08], [2.14, 13.04, 21.0], [0.0, 13.04, 20.94], [0.0, 13.05, 18.92], [2.14, 13.01, 18.71]], "largest_force_eV_per_A": 0.062}, "notes_on_the_results": {"warnings": ["The joined cell has rearranged, moving an atom of Si in YSi by 2.4 Å, and another search could end elsewhere.", "The crystals have begun to react or mix, and the values include that. These atoms have lost at least half of their shortest bonds to their own crystal, and are bonded to the other: 2 Si of YSi (from Si to C)."]}, "run_times": ["structure search with the learned potential PET-MAD and D3 (120 atoms): 140 s on 16 vCPUs (AMD EPYC).", "r²SCAN+rVV10 relaxation of a slab in our DFT code, 3 runs (36 to 120 atoms): 50 to 347 s each on 16 vCPUs (AMD EPYC, Intel Xeon).", "r²SCAN+rVV10 single point of a slab in our DFT code, 3 runs (36 to 120 atoms): 18 to 241 s each on 16 vCPUs (AMD EPYC, Intel Xeon)."]}